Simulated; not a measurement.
{"formula": "In4SiS4", "space_group": "Cc", "property": "large polarons", "method": {"name": "r²SCAN+rVV10, by Fröhlich's model and Feynman's solution of it, from the band masses, the Born charges and the vibrations at Γ, with the response to a field in r²SCAN", "program": "dft", "known_error": "In our tests on six simple semiconductors and halides, the electrons' coupling lay within 20% of the value that follows from measurements in five (listed by Devreese, arXiv:cond-mat/0004497) and was half of it in CuCl (whose measured phonon we took from memory), and holes, edges of d or f bands and compounds of Pb, Bi or Po weren't tested."}, "notes": ["Spin–orbit coupling is left out. Where an edge is made of the levels of In, other than s levels, it can change that carrier's mass severalfold, and the other values change with the mass.", "Masses are in electron masses, at the polar phonons' energy from each band edge, and α is the Fröhlich coupling. The model leaves out short-range forces, which can trap a carrier whatever its α.", "Here k is in the reciprocal vectors of the cell that is given."], "caution": "Some of these results are doubtful; see the notes after them.", "values": {"electron_frohlich_coupling": 1.63, "electron_polaron_binding_meV": 30, "electron_polaron_mass_m_e": 1.1, "hole_frohlich_coupling": 1.6, "hole_polaron_binding_meV": 29, "hole_polaron_mass_m_e": 0.97, "mean_longitudinal_polar_phonon_meV": 18}, "structure": {"cell": {"a": 13.619, "b": 10.829, "c": 6.843, "beta": 115.15}, "sites": [["In", "4a", 0, 0.1101, 0], ["In", "4a", 0.1755, 0.3877, 0.2787], ["In", "4a", 0.0449, 0.3902, 0.5886], ["In", "4a", 0.2329, 0.1072, 0.4587], ["Si", "4a", 0.3114, 0.2576, 0.9741], ["S", "4a", 0.1522, 0.19, 0.7898], ["S", "4a", 0.3097, 0.4426, 0.0816], ["S", "4a", 0.4018, 0.2462, 0.7841], ["S", "4a", 0.3974, 0.1483, 0.2538]], "relaxed_in": "r²SCAN+rVV10", "starting_structure": "a guess, made by putting other elements into another crystal's structure, and relaxing or resizing it with learned potentials"}, "ground_state": {"method": "r²SCAN+rVV10", "program": "dft", "energy_above_hull_meV_per_atom": 93, "magnetic_order": "none"}, "notes_on_the_results": {"notes": ["ε∞ is 11.22 and ε₀ is 35.6, and 1/ε∞ − 1/ε₀, as a mean over directions, is 0.0614. The longitudinal polar modes that screen most lie between 7 and 35 meV. One mean stands for them only roughly.", "Electrons, at a point near k = (0.3, 0, −0.1): the conductivity mass is 0.78, and α uses ⟨√m⟩² = 0.82. Summed over the polar modes, α is 1.63, and with a mean phonon of 18 meV the length √(ħ/2mω) is 16.1 Å. The polaron is bound by 29.8 meV, and its mass is 1.1. By direction and band, the masses run from about 0.53 to 1.6 or more, so one mass stands for them only roughly. Another valley at a point near k = (0.52, 0.47, −0.02), 0.07 eV further from the gap, is left out.", "Holes, at a point near k = (0, 0.46, 0): the conductivity mass is 0.64, and α uses ⟨√m⟩² = 0.80. Summed over the polar modes, α is 1.60, and with a mean phonon of 18 meV the length √(ħ/2mω) is 16.2 Å. The polaron is bound by 29.5 meV, and its mass is 0.97. With the band's anisotropy, the coupling is taken to add to the polaron's mass as α = 2.16 would in a round band. By direction and band, the masses run from about 0.35 to 4.9 or more, so one mass stands for them only roughly.", "With so narrow a calculated gap, ε∞ and a light band's mass can be far off, and the polarons' values with them.", "The remaining notes are on the crystal's structure and ground state.", "The crystal's relaxation moved far from the starting structure.", "At its size, the gap in r²SCAN+rVV10 is typically 20 to 40% too narrow, by our tests, and can be under half the real one."]}, "run_times": {"this_property": ["r²SCAN+rVV10 finite-difference Γ-point phonons with their ground state, 2 runs (18 atoms): 13 min (60 k-points) and 18 min (196 k-points) on 16 vCPUs.", "r²SCAN DFPT permittivity and Born charges with their ground state (18 atoms, 60 k-points, further k-points of its own for the field's response): 3.4 min on 16 vCPUs (Intel Xeon).", "r²SCAN+rVV10 single point with band energies, 4 runs (18 atoms, 24 k-points): from 7 s (bands at 22 k-points) to 77 s (bands at 196 k-points) on 16 vCPUs, summing to 2.8 min.", "r²SCAN+rVV10 single point with band energies, 2 runs (18 atoms, 24 k-points): 18 s (bands at 1 k-point) and 27 s (bands at 7 k-points) on 4 vCPUs (Intel Xeon).", "Together these used 10 vCPU-hours."]}}